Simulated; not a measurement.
{"material": "amorphous SiO₂/largely crystalline HfO₂ with an oxide layer of 50% Cs and 50% Te", "family": "dipole layers between amorphous silica and largely crystalline hafnia", "design": {"dopant": "Te", "codopant": "Cs", "share": 50}, "added_cations_1e14_per_cm2": {"Cs": 3.63, "Te": 3.63}, "method": "Learned potentials made this structure. NEP89 quenched the two films, and PET-MAD relaxed them, and then, with every mass set to 25 u, melted the middle of the stack at 5000 K, held it at 3200 K for 4.5 ps, cooled it to 1400 K in 9 ps and then to 100 K, and relaxed it. r²SCAN at 500 eV (PAW, Γ point, dipole correction) then relaxed it for up to 12 steps, towards 0.12 eV/Å. Atoms tagged 0 stayed where the potentials put them, and those tagged 2 moved as one body. The undoped stacks' and crystalline oxides' values were calculated beforehand in the DFT code, with the same PAW files. A threshold shift is the vacuum step of a blank, which is the same stack with a layer of HfO₂, less this stack's.", "check_against_measurements": "This method missed its check: for six elements, differences between mean shifts were 0.32 V off, where 0.25 was allowed and predicting no change gives 0.44. That supports a large change's direction, and not its size. The other quantities are unchecked. No measured shift was compared for Cs. No measured shift was compared for Te.", "limits": "There is no silicon channel, gate metal or fixed charge, and the layer was put at the interface by hand. The potentials have no explicit long-range electrostatics. PET-MAD's energies favour large dipoles more than r²SCAN's do, so it probably exaggerates differences between layers. The slab's free faces can set its gap. The melt's height is fixed by an assumed volume for each oxide, which the added thickness mostly repeats.", "note": "This is one small glass. Its step scatters from glass to glass by 0.6 to 1.2 V, depending on the layer, so only the mean of many is a prediction. A state's shares are as the DFT code divides it among the atoms, and another division would give other shares.", "zero_of_the_shifts": "The blank only adds HfO₂ to HfO₂, which should shift nothing, yet its vacuum step lies 0.26 ± 0.05 V from that of the stack with no layer, for an unknown cause. So the zero of these shifts is unsure by about that much, and those from the blank were mostly more negative than the measured ones.", "threshold_shift_of_all_cells_V": {"mean": -1.445, "standard_error": 0.093, "cells": 127, "mean_from_the_stack_with_no_layer": -1.183}, "r2SCAN": {"vacuum_step_hafnia_less_silica_eV": 1.704, "slab_gap_eV": 2.019, "highest_filled_state_shares": {"Si": 0.0, "O": 0.77, "Hf": 0.04, "Cs": 0.0, "Te": 0.19}, "lowest_empty_state_shares": {"Si": 0.22, "O": 0.66, "Hf": 0.0, "Cs": 0.01, "Te": 0.1}, "threshold_shift_V": -2.865, "largest_force_left_eV_per_angstrom": 0.314, "dopants": {"Cs": {"effective_coordination_number": 5.68, "oxygen_bond_angstrom": 3.009, "share_of_its_oxygens_on_Si": 0.11, "share_of_its_oxygens_on_Hf": 0.74}, "Te": {"effective_coordination_number": 3.38, "oxygen_bond_angstrom": 1.93, "share_of_its_oxygens_on_Si": 0.0, "share_of_its_oxygens_on_Hf": 0.69}}, "Si_O_Si_bridges": 48, "oxygens_on_one_Si": 0, "O_O_bonds": 0}, "structure_from_the_learned_potentials": {"cell_angstrom": [10.5, 10.5, 31.0], "elements": "Si Si O O Si O Si O Si Si O O O O O O Si O O Si O O Si O O O O O Si O O O O Si O O Si Si O O Si O Si Si O O Si Si O O O O O O Si O O O O O O O Si O O Si O Si Si O O Si O O O O O O Hf O Hf O O O Hf O O O O O O O Hf O O Hf O O O Hf O Hf Hf Hf Hf O Hf O Hf Hf O Hf O O O O O Hf O O Hf Hf O O Hf Hf O O O O O O O O O Hf Hf O O O Hf O Hf Hf O O Cs Te O O Te Cs O Cs O O O Te O Cs Te O", "tags": "010100001110000111011110010011111110011000011100010101100011100111101110222111122111211111221222111121221221211221212112212121111211122211211112111111111111111111", "positions_angstrom": [[4.026, 0.804, 6.343], [8.007, 3.707, 12.039], [7.85, 9.579, 5.497], [7.715, 6.691, 10.14], [6.425, 9.243, 6.255], [7.815, 1.216, 8.711], [9.622, 6.257, 6.172], [5.628, 2.714, 8.99], [4.767, 7.766, 11.028], [2.722, 2.584, 10.707], [1.179, 5.492, 11.912], [0.784, 2.546, 5.652], [5.471, 4.987, 5.703], [0.204, 5.222, 5.472], [9.85, 6.064, 7.791], [5.318, 7.621, 9.51], [6.923, 2.099, 9.726], [1.8, 10.061, 9.884], [6.724, 6.075, 7.764], [6.387, 6.418, 9.259], [10.383, 4.394, 9.934], [3.579, 3.904, 10.396], [0.386, 4.13, 11.456], [9.876, 7.841, 5.825], [8.093, 5.905, 5.663], [4.461, 9.326, 11.275], [2.8, 4.302, 5.591], [1.184, 4.244, 7.665], [7.49, 6.772, 11.751], [6.375, 1.097, 10.87], [1.527, 6.302, 9.403], [2.174, 2.067, 9.302], [7.224, 2.529, 12.914], [4.732, 4.037, 9.262], [5.692, 5.128, 9.93], [3.598, 0.368, 7.876], [8.024, 10.09, 8.62], [1.878, 6.626, 10.953], [0.23, 3.232, 16.685], [4.524, 2.376, 6.187], [1.084, 0.961, 5.955], [5.212, 10.276, 5.871], [9.383, 9.387, 6.067], [8.738, 9.467, 11.676], [9.614, 3.669, 12.352], [3.644, 4.077, 18.696], [1.238, 4.073, 6.053], [2.177, 0.593, 8.665], [4.113, 4.438, 7.844], [2.396, 10.152, 12.499], [6.049, 7.687, 5.856], [3.459, 6.825, 11.247], [2.629, 0.649, 5.474], [8.257, 9.54, 10.132], [6.654, 1.037, 12.456], [6.734, 9.429, 7.857], [9.28, 9.691, 7.672], [1.032, 0.646, 7.543], [7.77, 3.265, 10.487], [1.459, 2.926, 11.653], [1.206, 8.007, 11.438], [10.432, 10.447, 5.374], [4.257, 4.004, 6.286], [7.858, 10.451, 12.651], [7.623, 5.262, 12.348], [1.308, 9.611, 11.373], [10.28, 10.035, 11.776], [0.467, 5.274, 8.685], [3.951, 0.106, 12.117], [8.55, 7.929, 12.23], [3.7, 1.488, 11.336], [6.55, 6.152, 6.17], [5.43, 9.887, 24.814], [7.896, 8.468, 23.472], [2.881, 10.011, 24.928], [9.877, 8.561, 19.384], [10.039, 0.809, 19.632], [0.011, 1.295, 22.841], [2.116, 3.458, 17.298], [10.404, 10.038, 24.971], [9.732, 1.464, 24.618], [1.938, 10.388, 18.636], [0.038, 8.371, 22.888], [1.682, 10.271, 21.228], [9.499, 4.802, 24.485], [5.352, 6.23, 20.102], [6.33, 8.158, 14.997], [2.786, 5.258, 16.489], [9.288, 5.784, 20.314], [0.19, 4.974, 22.803], [2.992, 6.668, 24.855], [7.92, 4.616, 23.301], [5.695, 1.607, 20.802], [0.496, 3.127, 24.764], [8.365, 6.494, 24.946], [6.652, 10.072, 23.245], [8.64, 9.8, 21.332], [4.272, 1.028, 19.473], [5.296, 5.09, 22.756], [9.809, 2.466, 18.32], [5.46, 1.412, 23.009], [1.702, 8.647, 19.821], [4.135, 8.35, 24.366], [1.825, 3.123, 23.239], [9.301, 7.801, 21.122], [2.648, 8.377, 22.952], [1.537, 10.074, 23.321], [5.97, 10.128, 21.363], [4.187, 1.164, 24.619], [8.579, 10.117, 18.797], [2.691, 5.64, 20.508], [9.557, 8.143, 24.523], [0.305, 6.554, 24.827], [5.344, 8.154, 22.72], [2.726, 4.916, 23.011], [1.403, 2.408, 18.85], [5.713, 1.854, 25.626], [7.927, 4.21, 20.383], [8.296, 3.832, 18.472], [8.583, 3.074, 25.327], [6.861, 6.442, 23.428], [4.414, 4.617, 20.826], [7.971, 0.984, 23.897], [1.515, 3.147, 21.284], [4.255, 5.051, 24.52], [0.676, 4.921, 20.559], [7.538, 2.552, 21.803], [7.465, 1.103, 19.681], [3.644, 8.446, 20.089], [3.411, 3.128, 24.689], [3.001, 1.781, 16.553], [0.841, 7.067, 21.089], [7.429, 7.014, 21.505], [5.484, 6.88, 24.802], [2.665, 1.259, 23.097], [1.618, 6.578, 23.257], [9.028, 1.275, 21.282], [1.788, 7.646, 18.08], [5.943, 4.407, 25.306], [3.948, 2.675, 21.313], [2.485, 1.489, 20.286], [5.588, 7.066, 17.169], [5.515, 8.132, 20.624], [6.772, 2.921, 24.387], [1.184, 5.09, 18.572], [6.687, 5.218, 15.276], [9.24, 6.211, 17.183], [6.303, 8.911, 17.009], [6.02, 3.595, 20.047], [6.672, 8.853, 18.988], [3.008, 6.032, 18.387], [10.191, 1.154, 14.694], [8.916, 0.987, 17.349], [1.444, 7.276, 14.824], [8.16, 8.969, 16.939], [1.773, 9.893, 15.77], [5.224, 0.522, 13.103], [5.406, 6.495, 15.274], [9.684, 3.207, 20.461], [5.994, 2.754, 17.119], [2.978, 10.422, 17.043], [5.955, 7.272, 12.044]]}, "structure_after_r2SCAN": {"cell_angstrom": [10.5, 10.5, 31.0], "elements": "Si Si O O Si O Si O Si Si O O O O O O Si O O Si O O Si O O O O O Si O O O O Si O O Si Si O O Si O Si Si O O Si Si O O O O O O Si O O O O O O O Si O O Si O Si Si O O Si O O O O O O Hf O Hf O O O Hf O O O O O O O Hf O O Hf O O O Hf O Hf Hf Hf Hf O Hf O Hf Hf O Hf O O O O O Hf O O Hf Hf O O Hf Hf O O O O O O O O O Hf Hf O O O Hf O Hf Hf O O Cs Te O O Te Cs O Cs O O O Te O Cs Te O", "tags": "010100001110000111011110010011111110011000011100010101100011100111101110222111122111211111221222111121221221211221212112212121111211122211211112111111111111111111", "positions_angstrom": [[4.026, 0.804, 6.343], [7.966, 3.725, 12.089], [7.85, 9.579, 5.497], [7.692, 6.675, 10.17], [6.425, 9.243, 6.255], [7.815, 1.216, 8.711], [9.622, 6.257, 6.172], [5.628, 2.714, 8.99], [4.755, 7.805, 10.981], [2.696, 2.589, 10.711], [1.192, 5.49, 11.873], [0.784, 2.546, 5.652], [5.471, 4.987, 5.703], [0.204, 5.222, 5.472], [9.85, 6.064, 7.791], [5.301, 7.614, 9.464], [6.926, 2.104, 9.743], [1.787, 10.07, 9.871], [6.724, 6.075, 7.764], [6.384, 6.412, 9.269], [10.37, 4.401, 9.916], [3.562, 3.902, 10.392], [0.356, 4.144, 11.452], [9.876, 7.841, 5.825], [8.093, 5.905, 5.663], [4.421, 9.366, 11.182], [2.8, 4.302, 5.591], [1.184, 4.244, 7.665], [7.457, 6.801, 11.792], [6.362, 1.092, 10.863], [1.542, 6.299, 9.37], [2.19, 2.069, 9.286], [7.155, 2.537, 12.911], [4.723, 4.028, 9.27], [5.669, 5.13, 9.925], [3.598, 0.368, 7.876], [8.024, 10.09, 8.62], [1.875, 6.634, 10.928], [1.007, 2.665, 16.733], [4.524, 2.376, 6.187], [1.084, 0.961, 5.955], [5.212, 10.276, 5.871], [9.383, 9.387, 6.067], [8.737, 9.473, 11.68], [9.577, 3.739, 12.337], [4.388, 3.737, 18.714], [1.238, 4.073, 6.053], [2.177, 0.593, 8.665], [4.113, 4.438, 7.844], [2.391, 10.129, 12.486], [6.049, 7.687, 5.856], [3.453, 6.855, 11.223], [2.629, 0.649, 5.474], [8.261, 9.541, 10.123], [6.641, 1.035, 12.456], [6.734, 9.429, 7.857], [9.28, 9.691, 7.672], [1.032, 0.646, 7.543], [7.747, 3.276, 10.517], [1.416, 2.924, 11.625], [1.181, 8.01, 11.374], [10.432, 10.447, 5.374], [4.257, 4.004, 6.286], [7.84, 10.449, 12.632], [7.509, 5.274, 12.374], [1.293, 9.608, 11.363], [10.277, 10.046, 11.763], [0.467, 5.274, 8.685], [3.941, 0.104, 12.105], [8.556, 7.938, 12.207], [3.665, 1.503, 11.363], [6.55, 6.152, 6.17], [6.04, 9.598, 24.94], [8.506, 8.179, 23.597], [3.491, 9.722, 25.053], [10.583, 8.232, 19.51], [10.699, 0.457, 19.74], [0.629, 0.986, 22.96], [2.846, 3.009, 17.424], [11.014, 9.75, 25.096], [10.342, 1.175, 24.743], [2.616, 9.877, 18.579], [0.646, 8.063, 23.004], [2.338, 9.933, 21.332], [10.109, 4.513, 24.61], [6.052, 5.926, 20.215], [7.252, 7.127, 14.924], [3.263, 4.844, 16.572], [9.946, 5.462, 20.409], [0.816, 4.65, 22.932], [3.602, 6.38, 24.98], [8.53, 4.327, 23.426], [6.362, 1.313, 20.94], [1.106, 2.838, 24.889], [8.975, 6.205, 25.071], [7.262, 9.784, 23.37], [9.301, 9.463, 21.389], [4.903, 0.683, 19.616], [5.91, 4.794, 22.866], [10.552, 2.095, 18.418], [6.07, 1.123, 23.134], [2.385, 8.294, 19.926], [4.745, 8.062, 24.491], [2.435, 2.834, 23.364], [9.973, 7.465, 21.236], [3.258, 8.089, 23.077], [2.147, 9.785, 23.446], [6.641, 9.824, 21.471], [4.797, 0.875, 24.744], [9.246, 9.769, 18.925], [3.401, 5.319, 20.458], [10.167, 7.854, 24.648], [0.915, 6.265, 24.952], [5.95, 7.854, 22.836], [3.336, 4.627, 23.136], [2.153, 1.913, 18.95], [6.323, 1.566, 25.752], [8.629, 3.879, 20.376], [9.038, 3.471, 18.502], [9.193, 2.785, 25.452], [7.471, 6.154, 23.553], [5.113, 4.327, 20.923], [8.581, 0.695, 24.022], [2.18, 2.843, 21.39], [4.865, 4.762, 24.645], [1.35, 4.603, 20.664], [8.183, 2.22, 21.877], [8.099, 0.744, 19.764], [4.328, 8.115, 20.153], [4.021, 2.839, 24.814], [3.807, 1.356, 16.676], [1.532, 6.702, 21.244], [8.083, 6.748, 21.63], [6.094, 6.591, 24.927], [3.275, 0.971, 23.222], [2.228, 6.289, 23.382], [9.678, 0.949, 21.389], [2.364, 7.069, 18.326], [6.553, 4.118, 25.431], [4.625, 2.392, 21.424], [3.161, 1.172, 20.49], [7.199, 6.071, 17.335], [6.179, 7.814, 20.777], [7.382, 2.632, 24.512], [1.812, 4.495, 18.718], [8.204, 4.344, 15.182], [10.358, 5.791, 17.076], [7.136, 8.016, 17.171], [6.696, 3.281, 20.128], [7.364, 8.394, 19.067], [3.721, 5.637, 18.402], [11.085, 0.334, 15.133], [9.596, 0.614, 17.476], [2.741, 6.835, 14.716], [8.892, 8.55, 17.025], [3.163, 9.316, 15.813], [5.215, 0.485, 13.084], [6.776, 5.41, 15.484], [10.356, 2.857, 20.549], [6.82, 2.138, 17.308], [3.98, 10.058, 17.292], [5.933, 7.358, 12.006]]}, "run_times": ["melt and quench of 2 cells with the learned potential PET-MAD, 64 runs (162 atoms): 2,031 to 5,428 s each on 4 vCPUs (AMD EPYC, Intel Xeon).", "r²SCAN relaxation, 127 runs (162 atoms): 138 to 1,164 s each on 16 vCPUs (AMD EPYC, Intel Xeon).", "HSE06 single point, 4 runs (162 atoms): 661 to 1,314 s each on 16 vCPUs (AMD EPYC, Intel Xeon)."]}